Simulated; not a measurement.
{"reaction": "[Cr(H₂PO₄)(H₂O)₅]²⁺ + H₂PO₄⁻ ⇌ [Cr(H₂PO₄)₂(H₂O)₄]⁺ + H₂O", "what": "Binding of H₂PO₄⁻, to give Cr(III) with 2 × phosphate, at a net charge of +1", "ligand": {"name": "phosphate", "as_a_neutral_molecule": "H₃PO₄", "SMILES_without_its_movable_protons,_and_with_its_donors_numbered": "[O-:1]P([O-:2])([O-:3])=[O:4]"}, "about": "An equilibrium in water at 25 °C and infinite dilution, of the sort that decides what wet etches, cleans and polishes dissolve and keep in solution. A complex here has one central atom, and is given in its lowest form found, with whatever number of bound waters that has. Ions and ligands are crossed to fill series, so many of these species would really precipitate, polymerise or react further, or form too slowly to be seen, and none of that is considered.", "series": ["Binding of H₂PO₄⁻, to give M(III) with 2 × phosphate, at a net charge of +1", "Binding of L, with a charge of −1, to give Cr(III) with 2 × L, at a net charge of +1", "Binding of H₂PO₄⁻, to give Cr(III) with n × phosphate, at a net charge of +3 − n"], "method": {"solvent": "There are two models of the water, both inside a continuum. The fuller one gives each solute 12 explicit outer waters, beyond any that are bound to its centre. The other has no outer waters. The continuum has no hydrogen bonds, and hydrates small or highly charged ions too weakly, so without outer waters a reaction that neutralises charge is often too favourable by many powers of ten.", "structures": "The learned potential OrbMol-v2, with a cheap continuum and corrections from DFT, searched the number of bound waters, the donors, the protons' places, the shape and the conformation. The lowest forms were then relaxed in B3LYP-D4 by PySCF, in C-PCM water with SMD's radii, with def2-SVP on H to F, def2-TZVP on heavier atoms (less the main groups' f functions), and diffuse functions on N, chalcogens and halogens. They were ranked by their free energy in ωB97M-V, the main method, less 8 kJ/mol for each bound water, which is our estimate of its gain from outer waters. The lowest was given outer waters, as were any close second and any likely form with one or two more bound waters, which may last only among outer ones. The lowest of those was then taken, by that method and the potential's vibrations, or by DFT's own where those were in doubt. It's used in every method. The model with no outer waters uses the form from which that cluster was begun, which needn't be its own lowest. Except under its clusters, a species is described below as it is with no outer waters.", "outer_waters": "The learned potential searched about 250 arrangements of the outer waters on that form, and B3LYP-D4 relaxed the whole of the likeliest cluster in which the solute keeps its protons and ligands. Its vibrations are from one-sided differences of DFT's forces, less the potential's estimate of their anharmonic error. A solute X has the chemical potential of X(H₂O)₁₂, less that of (H₂O)₁₂ at a twelfth of the liquid's concentration. One minimum so stands for the liquid's many arrangements. Bound waters may come off as it relaxes, which leaves more than 12 outer ones, and those further ones are subtracted at water's own chemical potential. The solute's conformation isn't searched again among the waters, so it may keep an inner hydrogen bond that they would really open. A free ligand, or an ion with only water's ligands, usually has the mean of two or three independent searches. Any CCSD(T) value with outer waters is ωB97M-V's, plus what CCSD(T) changes in the reaction without them, in which each proton is for this counted as H₃O⁺ less H₂O. There is none if a species has another form among the waters.", "free_energies": "All methods share the terms for nuclear motion: a rigid rotor with B3LYP-D4's unscaled harmonic vibrations, from differences of its forces, with Grimme's free-rotor entropy for modes under about 100 cm⁻¹. Small imaginary wavenumbers, which waters' nearly free turns often give, count as real. The terms include the spin's multiplicity and the symmetry number, which for a complex and its clusters is that of its donors on the nearest ideal polyhedron, halved if it's chiral and its ligand isn't. A linear complex has the whole molecule's, if that is larger. Other forms, conformers and orbital degeneracy aren't counted. Solutes are at 1 mol/L, and water is the pure liquid.", "energies": "Final energies are single points by PySCF, in the def2-TZVPD basis with density fitting, in SMD's continuum of water at 25 °C, with SMD18's radii for Br and I and at least 2 Å for each metal. Elements past Kr have def2's scalar-relativistic core potentials, and there is no other relativity, no spin–orbit coupling and no counterpoise correction. The second continuum is C-PCM, with 1.2 times the van der Waals radii (1.32 Å for H, and at least 2.4 Å for metals) and no surface tensions. The values in a vacuum are on the same structures. There most ions with two or more negative charges don't bind their last electrons, which only the basis holds in. Open shells are unrestricted. Several fillings of the centre's open shell were tried where its levels lie close. ", "water": "With outer waters, a water molecule's chemical potential is the step from (H₂O)₁₂ to (H₂O)₁₃, by the means of about 16 searches of each. Without them, it's that of one molecule in the continuum, at 55.34 mol/L.", "properties": "Charges, spins and Wiberg's bond orders are of ωB97M-V's orbitals in SMD, in intrinsic atomic orbitals that are built on the free atoms' Hartree–Fock orbitals. The frontier levels are that calculation's too, where the lowest empty one is often a diffuse state, and the dipole is about the centre of mass.", "tests": "Of 464 species that were searched again with twice the starts, 13 came out over 14 kJ/mol lower with outer waters, which is 2.5 powers of ten in a constant, and 13 as much higher. The largest fall was 25 kJ/mol. Of 925 searches of outer waters on ions that had several, 1 ended over 25 kJ/mol above their middle one, or the lower of two. Such a stray is left out, but wouldn't be noticed in a complex with a ligand, which nearly always has only one. In 189 reactions with no outer waters, ωB97M-V/def2-QZVPPD was 2.9 kJ/mol from the main method on average (4.2% of their free energies' mean size). In 189 reactions with no outer waters, ωB97M-V by Psi4 was 0.9 kJ/mol from the main method on average (1.3% of their free energies' mean size).", "runs": "The runs below include those on rival forms, whose warnings needn't apply to the forms that are used."}, "results": [{"model": "with 12 outer waters", "equation": "[Cr(H₂PO₄)(H₂O)₅]²⁺ + H₂PO₄⁻ ⇌ [Cr(H₂PO₄)₂(H₂O)₄]⁺ + H₂O", "known_error": "Against 553 binding constants that were measured, or follow from measured constants, ωB97M-V's values with 12 outer waters were 2.5 powers of ten off on average (50% of their mean size), with a mean error of +1.8. The other methods' average misses were: PBE0-D3(BJ) 3.3, r²SCAN-D4 2.9, CCSD(T) 2.5 (on 131). Between like-charged cases that differ only in the ion or the ligand, the 2741 changes were off by 67% of their measured mean size, and 92% of the 1754 of a power of ten or more had the right sign. Within one oxidation state, the 2708 changes were off by 67% of their measured mean size, and 92% of the 1736 of a power of ten or more had the right sign. The check of ωB97M-V, whose marks were 2 powers of ten, 50% and 85%, was missed. For the 270 with a ligand that we class, like this one, as binding by one donor, the mean error was +0.3, with a standard deviation of 1.9. For the 137 with this case's charges, the mean error was +1.3, with a standard deviation of 2.0. For the 16 with this ion, the mean error was +0.8, with a standard deviation of 3.0. For the 30 with this ligand, the mean error was −0.5, with a standard deviation of 2.0.", "scatter": "Independent searches of one solute's outer waters scatter by about 6 kJ/mol, which here is a standard deviation of about 1.5 in the value.", "log₁₀ K of binding": {"ωB97M-V": 2.1, "PBE0-D3(BJ)": 2.5, "r²SCAN-D4": 1.5}, "agreement": "The 3 methods agree in sign, and span 1.0, or 48% of ωB97M-V's value. They share the structures and the model of the water, whose errors aren't in that spread."}, {"model": "with no outer waters", "equation": "[Cr(H₂PO₄)(H₂O)₅]²⁺ + H₂PO₄⁻ ⇌ [Cr(H₂PO₄)₂(H₂O)₄]⁺ + H₂O", "known_error": "Against 553 binding constants that were measured, or follow from measured constants, ωB97M-V's values with no outer waters were 9.3 powers of ten off on average (185% of their mean size), with a mean error of +9.3. The other methods' average misses were: PBE0-D3(BJ) 10.0, r²SCAN-D4 10.1, LC-ωPBE-D3(BJ) 10.4, CCSD(T) 9.1 (on 188). Between like-charged cases that differ only in the ion or the ligand, the 2741 changes were off by 121% of their measured mean size, and 93% of the 1754 of a power of ten or more had the right sign. Within one oxidation state, the 2708 changes were off by 120% of their measured mean size, and 93% of the 1736 of a power of ten or more had the right sign. The check of ωB97M-V, whose marks were 2 powers of ten, 50% and 85%, was missed. For the 270 with a ligand that we class, like this one, as binding by one donor, the mean error was +6.9, with a standard deviation of 5.1. For the 137 with this case's charges, the mean error was +7.7, with a standard deviation of 4.2. For the 16 with this ion, the mean error was +14.1, with a standard deviation of 9.2. For the 30 with this ligand, the mean error was +6.5, with a standard deviation of 3.8.", "log₁₀ K of binding": {"ωB97M-V": 12.2, "PBE0-D3(BJ)": 11.7, "r²SCAN-D4": 12.9, "LC-ωPBE-D3(BJ)": 11.8}, "agreement": "The 4 methods agree in sign, and span 1.2, or 10% of ωB97M-V's value. They share the structures and the model of the water, whose errors aren't in that spread.", "in_another_continuum": {"ωB97M-V in C-PCM": 18.0}}], "free_energy's_parts_kJ_per_mol": {"ωB97M-V energy in a vacuum": -895.9, "ωB97M-V SMD solvation": 805.2, "B3LYP-D4 nuclear motion, with spin and symmetry": 20.9, "total with no outer waters": -69.8, "ωB97M-V change to the model with outer waters": 57.5, "total with 12 outer waters": -12.3}, "species": [{"species": "[Cr(H₂PO₄)(H₂O)₅]²⁺", "spin": "quartet", "spins_tried": ["quartet"], "ωB97M-V_⟨S²⟩": 3.764, "coordination_number": 6, "shape": "octahedral", "opposite_each_other": ["H₂O and H₂O", "H₂O and H₂O", "H₂O and phosphoryl O of H₂PO₄"], "bonds_to_the_centre": [{"donor": "phosphoryl O of H₂PO₄", "B3LYP-D4_lengths_Å": [1.921], "ωB97M-V_bond_orders": [0.49]}, {"donor": "H₂O", "B3LYP-D4_lengths_Å": [2.0, 2.009, 2.014, 2.014, 2.021], "ωB97M-V_bond_orders": [0.37, 0.34, 0.35, 0.34, 0.32]}], "ωB97M-V_charges_e": {"Cr": 1.6, "H₂PO₄": -0.55, "H₂O, on average": 0.19}, "ωB97M-V_spin_on_the_centre": 2.93, "the_ligands'_movable_protons_are_on": {"phosphoryl O": 2}, "most_positive_proton": {"on": "O", "ωB97M-V_charge_e": 0.453, "B3LYP-D4_bond_length_Å": 0.974}, "ωB97M-V_levels_eV": {"highest filled": -11.19, "lowest empty": -0.271}, "ωB97M-V_dipole_D": 16.79, "ωB97M-V_SMD_solvation_energy_kJ_per_mol": -961.0, "B3LYP-D4_zero_point_energy_kJ_per_mol": 439.2, "symmetry_number": 4, "searched": {"relaxations by the learned potential": 660, "constitutions ranked by DFT": 37, "forms that DFT began to relax": 8}, "its_clusters_with_outer_waters": [{"hydrogen_bonds_given_to_the_outer_waters": 10, "hydrogen_bonds_taken_from_them": 3, "ωB97M-V_charge_on_them_e": 0.84, "B3LYP-D4_bonds_to_the_centre_Å": {"phosphoryl O of H₂PO₄": [1.924], "H₂O": [1.988, 1.998, 2.005, 2.019, 2.04]}, "ωB97M-V_chemical_potential_less_that_with_no_outer_waters_kJ_per_mol": -89.4}]}, {"species": "H₂PO₄⁻", "spin": "singlet", "the_ligands'_movable_protons_are_on": {"phosphoryl O": 2}, "most_positive_proton": {"on": "O", "ωB97M-V_charge_e": 0.425, "B3LYP-D4_bond_length_Å": 0.972}, "ωB97M-V_most_negative_donor's_charge_e": -1.15, "ωB97M-V_levels_eV": {"highest filled": -10.237, "lowest empty": 0.925}, "ωB97M-V_dipole_D": 7.3, "ωB97M-V_SMD_solvation_energy_kJ_per_mol": -314.3, "B3LYP-D4_zero_point_energy_kJ_per_mol": 95.9, "symmetry_number": 1, "searched": {"relaxations by the learned potential": 176, "constitutions ranked by DFT": 1, "forms that DFT began to relax": 2}, "its_clusters_with_outer_waters": [{"hydrogen_bonds_given_to_the_outer_waters": 2, "hydrogen_bonds_taken_from_them": 7, "ωB97M-V_charge_on_them_e": -0.21, "ωB97M-V_chemical_potential_less_that_with_no_outer_waters_kJ_per_mol": -25.5}, {"hydrogen_bonds_given_to_the_outer_waters": 2, "hydrogen_bonds_taken_from_them": 8, "ωB97M-V_charge_on_them_e": -0.24, "ωB97M-V_chemical_potential_less_that_with_no_outer_waters_kJ_per_mol": -30.9}, {"hydrogen_bonds_given_to_the_outer_waters": 2, "hydrogen_bonds_taken_from_them": 6, "ωB97M-V_charge_on_them_e": -0.21, "ωB97M-V_chemical_potential_less_that_with_no_outer_waters_kJ_per_mol": -27.9}]}, {"species": "[Cr(H₂PO₄)₂(H₂O)₄]⁺", "spin": "quartet", "spins_tried": ["quartet"], "ωB97M-V_⟨S²⟩": 3.764, "coordination_number": 6, "shape": "octahedral", "opposite_each_other": ["H₂O and H₂O", "H₂O and phosphoryl O of H₂PO₄", "H₂O and phosphoryl O of H₂PO₄"], "bonds_to_the_centre": [{"donor": "phosphoryl O of H₂PO₄", "B3LYP-D4_lengths_Å": [1.934, 1.945], "ωB97M-V_bond_orders": [0.47, 0.46]}, {"donor": "H₂O", "B3LYP-D4_lengths_Å": [2.02, 2.02, 2.025, 2.03], "ωB97M-V_bond_orders": [0.35, 0.33, 0.32, 0.33]}], "ωB97M-V_charges_e": {"Cr": 1.56, "H₂PO₄, on average": -0.62, "H₂O, on average": 0.17}, "ωB97M-V_spin_on_the_centre": 2.92, "the_ligands'_movable_protons_are_on": {"phosphoryl O": 4}, "most_positive_proton": {"on": "O", "ωB97M-V_charge_e": 0.45, "B3LYP-D4_bond_length_Å": 0.973}, "ωB97M-V_levels_eV": {"highest filled": -10.926, "lowest empty": 0.047}, "ωB97M-V_dipole_D": 20.98, "ωB97M-V_SMD_solvation_energy_kJ_per_mol": -439.3, "B3LYP-D4_zero_point_energy_kJ_per_mol": 474.8, "symmetry_number": 2, "searched": {"relaxations by the learned potential": 308, "constitutions ranked by DFT": 25, "forms that DFT began to relax": 5}, "B3LYP-D4_harmonic_wavenumbers_cm⁻¹": "51 57 72 90 98 104 120 136 150 165 169 173 191 197 214 224 238 248 255 296 318 337 363 378 387 391 400 413 414 430 437 456 464 478 483 496 507 514 558 571 680 697 710 729 778 852 860 900 910 915 951 976 988 1006 1012 1063 1139 1171 1231 1584 1585 1589 1610 3172 3188 3348 3667 3714 3718 3734 3740 3763 3764 3789 3793", "B3LYP-D4_atoms_Å": "Cr 0.000 0.000 0.000; O 1.772 -0.774 0.023; P 2.355 -1.813 1.002; O 2.081 -3.237 0.372; O 1.866 -1.664 2.401; O 3.934 -1.663 1.014; O -0.154 -0.428 -1.891; P 0.491 -1.678 -2.508; O -0.134 -1.943 -3.931; O 2.012 -1.353 -2.839; O 0.335 -2.917 -1.678; O 0.076 0.302 2.006; O -1.830 0.865 -0.043; O 0.840 1.808 -0.328; O -0.843 -1.778 0.456; H 0.428 2.368 -1.009; H 0.710 -0.371 2.389; H -0.647 -2.434 -0.262; H -1.996 1.603 0.570; H -0.101 -1.199 -4.559; H 1.794 1.793 -0.522; H 4.379 -1.848 0.168; H 0.392 1.177 2.289; H -1.807 -1.762 0.586; H 2.489 -1.030 -2.048; H -2.168 1.141 -0.913; H 1.465 -3.219 -0.416", "its_clusters_with_outer_waters": [{"hydrogen_bonds_given_to_the_outer_waters": 8, "hydrogen_bonds_taken_from_them": 5, "ωB97M-V_charge_on_them_e": 0.57, "B3LYP-D4_bonds_to_the_centre_Å": {"phosphoryl O of H₂PO₄": [1.934, 1.965], "H₂O": [2.004, 2.014, 2.015, 2.027]}, "ωB97M-V_chemical_potential_less_that_with_no_outer_waters_kJ_per_mol": -69.0}], "the_first_cluster's_B3LYP-D4_atoms_Å": "Cr 0.000 0.000 0.000; O 1.499 -1.121 0.488; P 1.648 -2.244 1.513; O 1.071 -3.567 0.859; O 0.983 -1.964 2.834; O 3.179 -2.476 1.763; O 0.233 -0.482 -1.891; P 0.641 -1.865 -2.423; O -0.011 -2.056 -3.863; O 2.192 -1.872 -2.657; O 0.165 -3.021 -1.594; O -0.382 0.393 1.952; O -1.507 1.242 -0.499; O 1.386 1.452 -0.172; O -1.273 -1.534 0.212; H 1.120 2.317 -0.599; H 0.055 -0.290 2.509; H -1.085 -2.244 -0.440; H -1.517 2.108 -0.003; H 0.253 -1.395 -4.527; H 1.887 1.649 0.671; H 3.806 -2.223 0.994; H -0.151 1.294 2.323; H -2.263 -1.351 0.234; H 2.694 -1.069 -2.265; H -1.446 1.495 -1.460; H 0.770 -3.431 -0.090; O 2.679 1.930 2.103; H 3.566 2.319 2.081; H 2.702 1.199 2.779; O -3.827 -1.089 0.545; H -3.663 -0.817 1.487; H -4.143 -0.289 0.098; O 4.793 -1.748 -0.106; H 4.346 -1.046 -0.642; H 4.978 -2.466 -0.732; O -2.936 -0.467 3.037; H -2.512 -1.330 3.267; H -2.184 0.047 2.685; O -0.823 1.861 -3.035; H -0.254 2.572 -2.671; H -0.284 1.049 -2.952; O 0.534 3.674 -1.335; H 1.126 4.439 -1.407; H -0.145 3.907 -0.659; O 4.670 1.708 -3.415; H 5.125 2.467 -3.017; H 4.053 2.101 -4.052; O -1.301 3.623 0.691; H -2.066 4.166 0.932; H -0.790 3.466 1.522; O 3.433 0.109 -1.602; H 3.871 0.720 -2.247; H 2.752 0.632 -1.127; O 2.566 0.015 4.014; H 1.984 -0.718 3.706; H 2.111 0.390 4.783; O -1.531 -2.801 3.553; H -1.801 -3.497 2.935; H -0.621 -2.546 3.263; O 0.235 2.824 2.790; H 1.208 2.744 2.637; H 0.115 3.048 3.725"}], "run_times": ["a search by a learned potential (OrbMol-v2, with a cheap continuum), with single points by B3LYP-D4 in C-PCM water in PySCF (26 atoms): 282 s on 16 vCPUs (AMD EPYC).", "relaxation of the likeliest forms by B3LYP-D4 in C-PCM water, in PySCF, 2 runs (23 to 27 atoms): 833 to 1,053 s each on 16 vCPUs (AMD EPYC).", "a search by a learned potential (OrbMol-v2, with a cheap continuum), with single points and forces by B3LYP-D4 in C-PCM water in PySCF, 3 runs (23 to 27 atoms): 501 to 1,032 s each on 16 vCPUs (AMD EPYC, Intel Xeon).", "a search by a learned potential (OrbMol-v2, with a cheap continuum), with single points by B3LYP-D4 in C-PCM water in PySCF, 2 runs (3 to 7 atoms): 18 to 44 s each on 8 vCPUs (AMD EPYC).", "relaxation of the likeliest forms by B3LYP-D4 in C-PCM water, in PySCF, 2 runs (3 to 7 atoms): 17 to 50 s each on 4 vCPUs (AMD EPYC).", "vibrations by B3LYP-D4 in C-PCM water, in PySCF, 2 runs (3 to 7 atoms): 5 to 67 s each on 4 vCPUs (AMD EPYC).", "def2-TZVPD single points in PySCF, in four functionals in SMD water, and in ωB97M-V also in C-PCM and a vacuum, 7 runs (3 to 23 atoms): 11 to 1,332 s each on 4 vCPUs (AMD EPYC).", "vibrations by B3LYP-D4 in C-PCM water, in PySCF (23 atoms): 1,103 s on 16 vCPUs (Intel Xeon).", "a search of outer waters by a learned potential (OrbMol-v2, with a cheap continuum), 5 runs (43 to 63 atoms): 651 to 1,667 s each on 32 vCPUs (AMD EPYC).", "relaxation with outer waters by B3LYP-D4 in C-PCM water, in PySCF, 2 runs (59 to 63 atoms): 1,240 to 2,522 s each on 32 vCPUs (AMD EPYC, Intel Xeon).", "vibrations with outer waters by B3LYP-D4 in C-PCM water, in PySCF, 15 runs (43 to 63 atoms): 1,238 to 3,631 s each on 32 vCPUs (AMD EPYC, Intel Xeon).", "def2-TZVPD single points in PySCF, in three functionals in SMD water, 2 runs (59 to 63 atoms): 1,554 to 1,571 s each on 32 vCPUs (AMD EPYC).", "relaxation with outer waters by B3LYP-D4 in C-PCM water, in PySCF, 3 runs (43 atoms): 320 to 361 s each on 16 vCPUs (AMD EPYC, Intel Xeon).", "def2-TZVPD single points in PySCF, in three functionals in SMD water, 3 runs (43 atoms): 411 to 801 s each on 16 vCPUs (AMD EPYC).", "def2-TZVPD single points in PySCF, in four functionals in SMD water, and in ωB97M-V also in C-PCM and a vacuum, 2 runs (27 atoms): 1,402 to 1,599 s each on 8 vCPUs (AMD EPYC).", "vibrations by B3LYP-D4 in C-PCM water, in PySCF (27 atoms): 1,196 s on 32 vCPUs (AMD EPYC)."]}